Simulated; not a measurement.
{"formula": "ZnInGaO4", "space_group": "Cmcm", "property": "point defect", "of": {"defect": "Ga on In's site"}, "method": {"name": "r²SCAN supercell at one k-point, searched from several starting structures in PBEsol, relaxed in VASP, given its energies by single points in our DFT code, corrected for its size, and set against HSE06's band edges", "program": "VASP 6.6.1 for the supercells' structures, with our DFT code for their energies, our DFT code for the band edges and the permittivity, and pydefect 0.10.1 for the correction", "known_error": "This sort of defect wasn't checked systematically, but donors' levels deeper than 0.1 eV were 0.4 eV from measured ones on average, and anion vacancies' 0.6 eV; formation energies were 0.5 eV off for Schottky and Frenkel pairs, nearly all in halides, and a like calculation of neutral oxygen vacancies was 0.8 eV off. All those tests but the oxygen vacancies' had VASP's energies for the supercells, and not our DFT code's. The cells weren't relaxed again in our DFT code, which would usually change the energies only slightly."}, "notes": ["Charges from +2 to −2 were calculated, in a supercell of 84 atoms whose images lie 9.8 Å apart. There, at one mean-value k-point, away from Γ, VASP relaxed 15 defect structures with PBEsol, and then, with r²SCAN, the best at each charge that the defect held. A relaxation stops, often at its first step in the second functional, once it is predicted to gain under 4 meV more in the first or 8 meV in the second, and that gain is counted. One that runs out of steps may have up to 50 meV left. The size correction (after Kumagai and Oba) uses a static permittivity of 9 to 23 by axis.", "An electron that might trap itself beside it wasn't sought. Only the nearest neighbours are listed, so longer bonds may be left out. HSE06 often makes so wide a gap too narrow, by a few tenths of an eV or, in the widest, by over 2 eV, so levels may lie further from one edge or both than is given, and one just inside the true gap may be missed. The edges' error also passes into the formation energies of charged states, and of those with a shallow or localised carrier.", "The remaining notes are on the crystal's structure and ground state.", "The gap of an oxide of Zn, Cd, In or tetravalent Sn in r²SCAN is often half the real one."], "caution": "Some of these results are doubtful; see the notes after them.", "values": {"host_band_gap_eV": 2.74, "stable_charges": [0], "transition_levels": [], "formation_energy_with_fermi_level_at_valence_band_top_eV": {"0": 0.64}, "formation_energy_with_fermi_level_in_mid_gap_eV": 0.64, "growth_for_these_energies": {"favours_the_defect": "most", "chemical_potentials_from_elements_at_0_K_eV": {"Ga": -0.78, "In": 0.0}, "in_equilibrium_with": ["the phases into which the crystal would decompose, in its place", "solid ZnGa₂O₄ from the Materials Project"]}}, "structure": {"cell": {"a": 5.797, "b": 8.96, "c": 6.419}, "sites": [["Zn", "4c", 0, 0.3383, 0.25], ["In", "4a", 0, 0, 0], ["Ga", "4c", 0, 0.6536, 0.25], ["O", "8f", 0, 0.2367, 0.5119], ["O", "8g", 0.2389, 0.5086, 0.25]], "relaxed_in": "r²SCAN", "starting_structure": "a calculated one from the Alexandria database"}, "ground_state": {"method": "r²SCAN", "program": "our DFT code", "energy_above_hull_meV_per_atom": 62, "magnetic_order": "none"}, "notes_on_the_results": {"notes": ["Aligned by the mean electrostatic potential, HSE06's valence-band top lies 0.87 eV below r²SCAN's, and its conduction-band bottom 0.28 eV above r²SCAN's, whose gap is 1.59 eV with the supercell's settings. Unless it is said below, a deep level stays put while those edges move, so its depth changes by that edge's shift.", "The formation energies and levels are from single points in our DFT code with r²SCAN, at the same k-point, on the structures that VASP relaxed: the perfect cell's and the defect's at charges of +2 and 0, and also as the trapped hole distorts it. The elements' energies are our DFT code's too, as the chemical potentials are. The structures, the spins, the orbitals that decide which states count and the relaxation that follows a capture are VASP's. So are r²SCAN's own gap and band edges above, and the energy by which the perfect crystal traps a carrier, which therefore compares only roughly with the energies here.", "At a charge of 0, it has 6 O at 1.98 to 2.07 Å, where In had 6 O at 2.12 to 2.21 Å. At a charge of +1 the defect has the localised hole. It is shared by two O, which close from 2.90 to 2.46 Å and hold 45% and 37% of its orbital.", "These energies put the crystal 62 meV per atom above its competing phases of other formulas, so it is taken as level with them, which narrows the chemical potentials' range or fixes them.", "The following capture's numbers are only for information, and aren't settled, since the energy of one of its two charges isn't. At a charge of +1 the defect can capture an electron from the conduction-band bottom, which frees 2.16 eV. The atoms then move, by 2.7 amu^½ Å in mass-weighted distance, and give 0.97 eV to phonons, so the emission peaks at 1.19 eV. Of that relaxation, 0.28 eV is the correction for the cell's size, mostly for the ions' polarisation beyond it. The motion and its forces are only those within the cell. By the forces that set off that motion, the phonons' mean energy is 47 meV, and so the Huang–Rhys factor is 21. That makes the band 0.50 eV wide at half its height in the cold, and 0.59 eV at 300 K. The two states' parabolas cross 0.37 eV up, which is the classical barrier to capture without light. Any error in HSE06's gap passes into these energies.", "A hole traps itself beside it by 0.59 eV, and in the perfect crystal by 0.54 eV, both by VASP, so the defect hardly binds it, and the energy and levels at a charge of +1 aren't counted.", "These numbers aren't settled, and are only for information. With the Fermi level at the valence-band top, the formation energy came out at 1.50 eV at a charge of +2 and 0.06 eV at +1. A localised carrier's energy is from an orbital of the distorted cell without it, and moves with its band edge from r²SCAN to HSE06. Counted from the valence-band top, the runs put the level (+1/0) at 0.58 eV.", "O₂ is taken as no richer than at 1000 K and 1 bar, and all else is at 0 K. No growth is in equilibrium with so unstable a crystal. Its own atoms' chemical potentials are on average 0.06 eV higher than those that are used, and one element's may be several times that, which would shift the formation energies, but not the levels.", "The remaining notes are on the crystal's structure and ground state.", "Another structure of this formula, one from the Materials Project in space group R3m, lies 40 meV per atom below the crystal."]}, "run_times": {"this_property": ["Our DFT code, r²SCAN single point, 5 runs: from 9 s (14 atoms, 60 k-points) to 33 s (84 atoms, 1 k-point) on 4 vCPUs, summing to 99 s.", "Our DFT code, HSE06 single point (14 atoms, 64 k-points): 37 s on 16 vCPUs (AMD EPYC).", "Our DFT code, r²SCAN single point with band energies, 2 runs (14 atoms, 180 k-points): 11 s (bands at 4 k-points) and 12 s (bands at 16 k-points) on 4 vCPUs.", "Our DFT code, r²SCAN DFPT Γ-point phonons, permittivity and Born charges with their ground state (14 atoms, 96 k-points, further k-points of its own for the field's response): 45 s on 16 vCPUs (AMD EPYC).", "pydefect, finite-size charge corrections, 20 runs: 2 to 7 s each on 4 vCPUs (AMD EPYC), summing to 74 s.", "Its runs, timed or not, include those on the perfect crystal, and any on an element, but not those behind its hull of competing phases."]}}